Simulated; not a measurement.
{"formula": "PdCrTiO6", "space_group": "P4_2nm", "property": "orbital make-up of the electronic states", "method": {"name": "r²SCAN, with Löwdin's projections of the states", "program": "our DFT code", "known_error": "In our tests on 61 crystals, our DFT code and VASP agreed within 0.05 eV on a centre and 1 point on a share nine times in ten, but another choice of orbitals often changes a share by 10 to 60% of itself, and typically moves a centre by 0.1 eV, or by 0.3 for an early metal's d and 0.7 for a metal's p."}, "notes": ["Our DFT code projects the states on free atoms' orbitals, made orthogonal by Löwdin's method, and our own script averages over energy, so counts and shares are approximate.", "A shell's centre is the mean energy of the middle 80% of its filled states, over all its element's atoms, and its marks are the means around their 10% and 90% points. Its count includes its share of the bonds, so a formally empty shell has one too.", "What a shell has below the lowest energy that is counted, as in the 2s bands of N, O and F, is left out, so its count can be short.", "Energies are from the valence-band top, and states are counted down to −12 eV. A shell may have gaps between its marks, so its centre is a mean and needn't be a level. Weight in a distant band can pull a mark far out, and the centre too.", "The shares of the highest filled and the lowest empty state are means over any states that are degenerate with them. Those within 0.3 eV can differ, since a flatter band nearby can outweigh that state.", "The rest of the states lies in shells that aren't named, such as most elements' outer s, or in no orbital, as between the atoms. Most metals' empty p shells aren't projected on, so their neighbours' counts and shares take in part of that weight.", "The remaining notes are on the crystal's structure and ground state.", "r²SCAN can choose the wrong magnetic order, or give one to a crystal that really has none."], "caution": "The crystal's structure or ground state is in some doubt; see the notes after the results.", "structure": {"cell": {"a": 4.522, "c": 8.94}, "sites": [["Pd", "2a", 0, 0, 0], ["Cr", "2a", 0, 0, 0.3352], ["Ti", "2a", 0, 0, 0.6659], ["O", "4c", 0.1907, 0.1907, 0.4995], ["O", "4c", 0.1941, 0.1941, 0.1744], ["O", "4c", 0.2046, 0.2046, 0.829]], "relaxed_in": "r²SCAN", "starting_structure": "a calculated one from the Alexandria database"}, "values": {"filled_shells": {"Pd 4d": {"electrons_per_atom": 7.8, "centre_eV": -4.38, "lower_mark_eV": -6.7, "upper_mark_eV": -1.3}, "Cr 3d": {"electrons_per_atom": 3.9, "centre_eV": -3.26, "lower_mark_eV": -6.2, "upper_mark_eV": -0.5}, "Ti 3d": {"electrons_per_atom": 1.9, "centre_eV": -4.18, "lower_mark_eV": -6.4, "upper_mark_eV": -1.6}, "O 2p": {"electrons_per_atom": 4.8, "centre_eV": -3.67, "lower_mark_eV": -6.3, "upper_mark_eV": -1.2}}, "shares_within_0.3_eV_of_the_valence_band_top_percent": {"O 2p": 46, "Cr 3d": 39, "Pd 4d": 7, "Ti 3d": 5, "the rest": 3}, "shares_within_0.3_eV_of_the_conduction_band_bottom_percent": {"Cr 3d": 52, "O 2p": 36, "Ti 3d": 4, "Pd 4d": 4, "the rest": 4}, "shares_of_the_highest_filled_state_percent": {"O 2p": 52, "Cr 3d": 36, "Pd 4d": 7, "Ti 3d": 2, "the rest": 3}, "shares_of_the_lowest_empty_state_percent": {"Cr 3d": 52, "O 2p": 28, "Ti 3d": 9, "Pd 4d": 6, "the rest": 4}}, "ground_state": {"method": "r²SCAN", "program": "our DFT code", "energy_above_hull_meV_per_atom": 44, "magnetic_order": "antiferromagnetic"}, "notes_on_the_results": {"notes": ["The remaining notes are on the crystal's structure and ground state.", "In its magnetic order, a distortion strains the crystal by up to 0.4% and shifts atoms by up to 0.05 Å, which is averaged out in the structure that is given.", "Without a U, the gap in r²SCAN of a compound with moments on an open d shell can be several times too narrow."]}, "run_times": {"this_property": ["Our DFT code, r²SCAN single point with density of states (36 atoms, 112 k-points, 504-point k-mesh for the density of states, spin-polarised): 4.8 min on 16 vCPUs (AMD EPYC)."]}}